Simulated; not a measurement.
{"step": "Ti(NH)F3* + H* → Ti(NH)F2* + HF*", "face": "TiN(100)", "about": "Part of a network of reactions for the thermal atomic layer deposition of TiN on itself. The slab was cut from the crystal at rev-vdW-DF2's lattice (a = 4.230 Å), and is 6.4 Å thick, with its lowest 50% of atoms held and N and Ti outermost. In rev-vdW-DF2 it had the lowest surface energy of 6 endings with the film's own formula, of 6 low-index faces that aren't polar, each in its smallest cell. In rev-vdW-DF2's tests of this slab with Cl, CO and an adatom, a finer k-mesh than the energies' moved an energy of adsorption by up to 0.03 eV (1.4%), a wider cell (where the site was the same) by 0.010 eV (0.5%), and more held layers by 0.12 eV (6.2%), where the percentages are of those energies' mean size. Its low work function can bring the program's warning of density in the vacuum, but 7.5 Å more vacuum moved the energies of NH₃, NH₂ and Br by under 0.001 eV (0.1% of their binding). Vibrations are taken on a rigid slab, so by the reduced mass the stretch of a bond to one of its N, other than H's, can be a quarter or more too low.", "method": "Plane-wave PAW DFT in our DFT code. rev-vdW-DF2 made the structures and vibrations, from starts that learned potentials proposed, and r²SCAN+rVV10, optB88-vdW and RPBE are single points on those structures. optB88-vdW is close kin to rev-vdW-DF2, so their agreement shows little, and RPBE has no dispersion, so it binds large fragments too weakly. A star marks what is adsorbed. Each fragment is alone in its cell on a clean face, where a film that grows is crowded and rough. Energies are electronic, with no zero-point energy unless they say so. The slab is Ti48N48, with its lowest 48 atoms held, in a cell of 1.07 nm² by 22.5 Å, with a dipole correction. Its k-mesh is 2×2 shifted for structures and 3×3 for energies, which are extrapolated from a Gaussian smearing of 0.2 eV. Each energy had a search for lower electronic states. rev-vdW-DF2's also tested for a magnet, and the other methods have spin only where it found one. Wavenumbers are with the slab held still, so by the reduced mass the stretch of a bond to one of its atoms is too low, by up to about half where that atom is much the lighter. Reactants and products are each at their lowest found, and apart, from runs that aren't among those timed here. Atoms count as bonded within 1.22 times the sum of their covalent radii plus 0.1 Å, and hollows of different stacking aren't told apart.", "search": "The learned potential PET-MAD began 18 scans and 40 guesses with the bonds half made, and refined the lowest, which it also tried at 24 other places. Another learned potential climbed from 32 copies of the lowest tops. DFT tried 3 of the lowest paths, and a lower one may exist. Moves between sites and conformers are taken to be faster than the step. One calculator jumped between all these structures, which is the likely cause of any warning on its trajectory's energy.", "known_errors": ["Against 15 barriers of small molecules on Ru, Rh, Ir and NiAl, derived from measurements (three are those of functionals that match molecular beams, one of them RPBE), the mean absolute error was 0.41 eV (46% of the mean size) in rev-vdW-DF2, 0.50 (55%) in r²SCAN+rVV10, 0.35 (39%) in optB88-vdW and 0.16 (18%) in RPBE. On average rev-vdW-DF2 put the 7 from the gas 0.56 eV (77%) too low, the 5 splittings on the surface 0.29 eV (31%) too low and the 3 recombinations 0.28 eV (22%) too high. In rev-vdW-DF2, 29 differences between them of over 0.2 eV (0.87 on average) were 58% off, and 86% had the right sign. So rev-vdW-DF2 missed our pass mark (0.2 eV and 25%, with differences under 50% off and 85% right in sign). RPBE met it. Trends between faces are barely tested. No measured case had a halogen, a precursor or a large ligand, or was on Mo or a silicide.", "In all 26 whole reactions that were checked against tabulated enthalpies (of metal halides, carbonyls and RuO₄), all four methods put the way from the gaseous precursor to the film too far uphill, by a mean 1.6 to 1.9 eV a molecule (47% to 57% of the mean size). Their spread doesn't show this error, and how it's shared among the steps is unknown.", "A random 162 steps were searched again on PET-MAD alone, about three times as hard and from another seed. In rev-vdW-DF2 its top was over 0.1 eV lower (about 14% of a typical barrier) in 24, and that much higher in 11. Only 10 of the lower ones were converged saddles that lead to the products, and those were at most 0.5 eV lower.", "As a test of the program alone, VASP made r²SCAN+rVV10 single points on the same structures for 1099 steps of smaller fragments without spin. Its barriers differed from our DFT code's by a mean 0.004 eV (0.6% of their mean size), and by at most 0.03."], "outcome": "On the lowest proposed path DFT couldn't converge this step's saddle, so the barrier is only an estimate, which may be too high or too low. The top is no stationary point: DFT relaxed it with its reacting coordinates held where PET-MAD's path was highest, and with springs on any other bond within the adsorbate that was about to part. ", "in_rev-vdW-DF2": {"apart": {"Ti(NH)F3*": "Ti to 1 N and 4 Ti; F to 1 Ti (×3); N to 1 Ti", "H*": "H to 1 Ti", "Ti(NH)F2*": "Ti to 1 N and 4 Ti; F to 1 Ti; N to 1 Ti"}, "at_the_top": {"bonds_to_the_slab_Å": {"Ti1–N(s)": [1.94], "Ti1–Ti(s)": [2.78, 3.0, 3.0, 3.18], "F2–Ti(s)": [2.21], "F3–Ti(s)": [2.21], "F4–Ti(s)": [2.34], "N5–Ti(s)": [2.04]}, "own_bonds_Å": {"Ti1–F2": 1.93, "Ti1–F3": 1.93, "Ti1–N5": 1.81, "N5–H6": 1.02, "F4–H7": 1.02}, "bader_charge_e": -0.63, "bader_charges_e": {"Ti1": 1.91, "F2": -0.74, "F3": -0.74, "F4": -0.77, "N5": -1.28, "H6": 0.36, "H7": 0.64}, "work_function_eV": {"clean": 3.17, "with_it": 3.53}, "d_band_centre_of_the_bonded_atoms_when_clean_eV": 0.79, "largest_move_of_a_slab_atom_Å": 0.2, "wavenumbers_cm-1": "107 117 120 133 142 166 168 176 214 223 307 313 413 470 533 539 742 772 952 2293 3417", "structure_Å": "Ti1 0.00 0.00 1.98; F2 -0.79 1.76 2.13; F3 -0.05 -1.92 2.13; F4 -2.85 -0.57 2.12; N5 1.77 0.36 2.07; H6 2.48 0.54 2.78; H7 -3.65 -0.73 1.51; Ti(s) -0.64 2.11 -0.05; Ti(s) 1.95 0.40 0.04; Ti(s) -2.31 -0.46 -0.16; Ti(s) 0.22 -2.20 -0.05; N(s) -0.20 -0.04 0.05"}}, "notes": ["HF* has no energy, as it relaxed to F* + H*."], "doubts": ["Some of these results are doubtful; see the notes after them."], "notes_on_the_results": {"doubts": ["No minimum was found for HF on this face, so the barrier leaves out the products. With HF as a gas they lie 2.21 eV above the reactants in rev-vdW-DF2, and 0.57 eV above this top, so freeing it takes at least that much more."]}, "run_times": ["a search for a fragment's poses with the learned potential PET-MAD (102 atoms): 417 s on 16 vCPUs (Intel Xeon).", "a search for a step's saddles with the learned potential PET-MAD (103 atoms): 1,020 s on 16 vCPUs (AMD EPYC).", "rev-vdW-DF2 search for a saddle and its ends in our DFT code, with the learned potential PET-MAD choosing the steps (103 atoms): 10,864 s on 16 vCPUs (Intel Xeon).", "rev-vdW-DF2 relaxation of a slab in our DFT code (96 atoms): 72 s on 16 vCPUs (Intel Xeon).", "rev-vdW-DF2 single point on a slab in our DFT code, with a search for lower electronic states, 3 runs (96 to 103 atoms): 50 to 619 s each on 16 vCPUs (AMD EPYC, Intel Xeon).", "r²SCAN+rVV10 single point on a slab in our DFT code, with a search for lower electronic states, 2 runs (96 to 103 atoms): 131 to 442 s each on 16 vCPUs (AMD EPYC, Intel Xeon).", "optB88-vdW single point on a slab in our DFT code, with a search for lower electronic states, 2 runs (96 to 103 atoms): 88 to 105 s each on 16 vCPUs (Intel Xeon).", "RPBE single point on a slab in our DFT code, with a search for lower electronic states, 2 runs (96 to 103 atoms): 47 to 50 s each on 16 vCPUs (Intel Xeon).", "searches for saddles and their ends with a learned potential, and not DFT (103 atoms): 27 s on one shared H100.", "rev-vdW-DF2 force constants of an adsorbate by finite differences in our DFT code, 2 runs (103 atoms): 319 to 829 s each on 16 vCPUs (AMD EPYC, Intel Xeon)."]}